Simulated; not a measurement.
{"formula": "Ti2Sn3O10", "space_group": "Cmm2", "property": "relaxed structure and formation energy", "method": {"name": "r²SCAN", "program": "dft", "known_error": "On oxides and halides in our tests, it missed measured formation enthalpies by 0.07 eV per atom and volumes by 1% on average. Its competing phases and elements may have used one too. Put on one zero, their energies agreed within 0.13 meV per atom in nine of ten, but about one magnetic run in fifty ended in another state."}, "notes": ["A learned potential took the relaxation's first steps, and DFT finished it. No distortion of lower symmetry was looked for, except any that an order of spins or orbitals brings, so the crystal may be unstable against one.", "The values with spin–orbit coupling rest on a further run, with no atom moved. All the others leave it out.", "The hull is built from a list of measured and predicted phases of these elements, in the same method. Most of those were relaxed by a learned potential and then loosely by DFT, which in a few left the potential's cell as it was.", "In our tests the cohesive energies of 22 transition metals missed by 0.4 eV per atom on average, and a compound carries its elements' errors in proportion.", "A label such as Ti1 counts that element's sites, in the structure's order.", "The formation energy is relative to ω-Ti (lower in r²SCAN than its usual form), grey Sn and O₂ molecules.", "Our list of phases has no other structure of this formula, so none was compared.", "The relaxed crystal is itself among the listed phases, one from the Materials Project.", "The gap in r²SCAN is typically 20 to 30% too narrow, by our tests."], "values": {"formation_energy_eV_per_atom": -2.42, "energy_above_hull_meV_per_atom": 32, "cohesive_energy_eV_per_atom": 5.59, "band_gap_eV": 2.34, "gap_is_direct": true, "least_direct_gap_eV": 2.34, "density_g_per_cm3": 5.93, "volume_Å3_per_atom": 11.42, "magnetic_order": "none", "formation_energy_with_spin_orbit_eV_per_atom": -2.415, "band_gap_with_spin_orbit_eV": 2.34, "least_direct_gap_with_spin_orbit_eV": 2.34, "dimensions_of_bonding": 3, "is_polar": true, "nearest_neighbours_Å": {"Ti–O": 1.94, "Sn–O": 2.03}, "neighbours": {"Ti1, Ti2, Ti3 and Ti4": "6 O at 1.94 to 2.00 Å [TiO₆ octahedron, angles 79 to 101°]", "Sn1, Sn2, Sn3, Sn4, Sn5 and Sn6": "6 O at 2.03 to 2.08 Å [SnO₆ octahedron, angles 75 to 105°]", "O1, O2, O5, O7, O8 and O9": "1 Ti at 1.97 to 1.99 Å and 2 Sn at 2.04 to 2.08 Å", "O3 and O10": "2 Ti at 1.94 to 2.00 Å and 1 Sn at 2.07 to 2.08 Å", "O4": "3 Sn (1 at 2.03 and 2 at 2.06 Å)", "O6": "2 Ti at 1.95 and 1.96 Å and 1 Sn at 2.08 Å"}, "shortest_distances_of_other_pairs_Å": {"Ti–Sn": 3.0, "Ti–Ti": 3.02, "Sn–Sn": 3.1}, "lowest_mixture_of_other_formulas": [{"formula": "SnO2", "space_group": "P4_2/mnm", "share_of_atoms": 0.6, "formation_energy_eV_per_atom": -1.869, "structure_is_from": "the Materials Project"}, {"formula": "TiO2", "space_group": "I4_1/amd", "share_of_atoms": 0.4, "formation_energy_eV_per_atom": -3.326, "structure_is_from": "the Materials Project"}], "energy_above_that_mixture_meV_per_atom": 32}, "structure": {"cell": {"a": 6.634, "b": 6.643, "c": 15.552}, "sites": [["Ti", "2a", 0, 0, 0], ["Ti", "2a", 0, 0, 0.1942], ["Ti", "2a", 0, 0, 0.5923], ["Ti", "2b", 0, 0.5, 0.4989], ["Sn", "2a", 0, 0, 0.3975], ["Sn", "2a", 0, 0, 0.7962], ["Sn", "2b", 0, 0.5, 0.0977], ["Sn", "2b", 0, 0.5, 0.2973], ["Sn", "2b", 0, 0.5, 0.692], ["Sn", "2b", 0, 0.5, 0.8984], ["O", "4d", 0.297, 0, 0.1965], ["O", "4d", 0.2971, 0, 0.9987], ["O", "4d", 0.3008, 0, 0.5899], ["O", "4d", 0.3058, 0, 0.7954], ["O", "4d", 0.3085, 0, 0.4012], ["O", "4e", 0, 0.1869, 0.0973], ["O", "4e", 0, 0.1912, 0.2928], ["O", "4e", 0, 0.191, 0.6906], ["O", "4e", 0, 0.1909, 0.9018], ["O", "4e", 0, 0.1989, 0.5008]], "relaxed_in": "r²SCAN", "before_relaxation": {"source": "a calculated one from the Materials Project", "space_group": "Cmm2", "cell": {"a": 6.727, "b": 6.737, "c": 15.723}, "sites": [["Ti", "2a", 0, 0, 0], ["Ti", "2a", 0, 0, 0.1935], ["Ti", "2a", 0, 0, 0.5924], ["Ti", "2b", 0, 0.5, 0.4996], ["Sn", "2a", 0, 0, 0.3978], ["Sn", "2a", 0, 0, 0.7965], ["Sn", "2b", 0, 0.5, 0.0973], ["Sn", "2b", 0, 0.5, 0.297], ["Sn", "2b", 0, 0.5, 0.6921], ["Sn", "2b", 0, 0.5, 0.8985], ["O", "4d", 0.2968, 0, 0.1959], ["O", "4d", 0.2968, 0, 0.9984], ["O", "4d", 0.3013, 0, 0.5897], ["O", "4d", 0.3061, 0, 0.7956], ["O", "4d", 0.3096, 0, 0.4017], ["O", "4e", 0, 0.1857, 0.0969], ["O", "4e", 0, 0.1901, 0.2922], ["O", "4e", 0, 0.1901, 0.6906], ["O", "4e", 0, 0.19, 0.9023], ["O", "4e", 0, 0.1983, 0.5019]]}}, "notes_on_the_results": {"notes": ["Through their 6 O, Ti1 and Ti2 each share edges with 1 Ti and 1 Sn, and corners with 8 Sn. Through their 6 O, Ti3 and Ti4 each share edges with 2 Sn, and corners with 4 Ti (Ti–O–Ti 134°) and 4 Sn. Through its 6 O, each Sn shares edges with 0 to 2 Ti and 0 to 2 Sn, and corners with 0 to 8 Ti and 0 to 8 Sn (Sn–O–Sn 126 to 129°).", "The TiO₂ in the mixture lies 14 meV per atom below its usual form, which is in space group P4_2/mnm (COD 9001681).", "No moments survive from a start with parallel spins.", "The band gap is direct, at Γ."]}, "run_times": {"relaxation_and_ground_state": ["The learned potential PET-MAD, first guess at the structure, which DFT may not use (30 atoms): 11 s on 4 vCPUs (Intel Xeon).", "r²SCAN single point, 2 runs (30 atoms): 21 s (18 k-points) and 37 s (32 k-points, spin-polarised) on 4 vCPUs (AMD EPYC).", "r²SCAN single point (30 atoms, 120 k-points): 20 s on 16 vCPUs (AMD EPYC).", "r²SCAN relaxation (30 atoms, 32 k-points, 5 steps): 17 s on 16 vCPUs (AMD EPYC).", "r²SCAN single point with band energies (30 atoms, 32 k-points, bands at 62 k-points): 22 s on 16 vCPUs (AMD EPYC).", "r²SCAN single point with band energies (30 atoms, 32 k-points, bands at 4 k-points): 31 s on 4 vCPUs (AMD EPYC).", "r²SCAN+SOC single point with band energies (30 atoms, 18 k-points, bands at 9 k-points): 33 s on 16 vCPUs (AMD EPYC).", "Together these used 31 vCPU-minutes."]}}